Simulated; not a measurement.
{"formula": "CoNi15Al4", "space_group": "P4/mmm", "property": "orbital make-up of the electronic states", "method": {"name": "r²SCAN, with Löwdin's projections of the states", "program": "our DFT code", "known_error": "In our tests on 61 crystals, our DFT code and VASP agreed within 0.05 eV on a centre and 1 point on a share nine times in ten, but another choice of orbitals often changes a share by 10 to 60% of itself, and typically moves a centre by 0.1 eV, or by 0.3 for an early metal's d and 0.7 for a metal's p."}, "notes": ["Our DFT code projects the states on free atoms' orbitals, made orthogonal by Löwdin's method, and our own script averages over energy, so counts and shares are approximate.", "A shell's centre is the mean energy of the middle 80% of its filled states, over all its element's atoms, and its marks are the means around their 10% and 90% points. Its count includes its share of the bonds, so a formally empty shell has one too.", "Energies are from the Fermi level, and states are counted down to −12 eV, or −17 for Al 3p. A shell may have gaps between its marks, so its centre is a mean and needn't be a level. Weight in a distant band can pull a mark far out, and the centre too.", "Densities of states are of both spins, and are converged to about 5%, except beside narrow peaks and in dips. Those at the Fermi level are averaged over about 0.1 eV, so beside a steep edge they take in its tail.", "The rest of the states lies in shells that aren't named, such as most elements' outer s, or in no orbital, as between the atoms. Most metals' empty p shells aren't projected on, so their neighbours' counts and shares take in part of that weight.", "The remaining notes are on the crystal's structure and ground state.", "r²SCAN puts the magnetic metals Cr, Fe and Co too low in energy beside many of their compounds, so one that has been made can seem unstable, most of all where that element is among its competing phases.", "r²SCAN can give a metal moments that are too large, or that the real one lacks, and can choose the wrong order."], "values": {"filled_shells": {"Co 3d": {"electrons_per_atom": 7.7, "centre_eV": -3.01, "lower_mark_eV": -5.0, "upper_mark_eV": -0.7}, "Ni 3d": {"electrons_per_atom": 8.8, "centre_eV": -2.17, "lower_mark_eV": -4.0, "upper_mark_eV": -0.8}, "Al 3p": {"electrons_per_atom": 2.4, "centre_eV": -4.39, "lower_mark_eV": -7.4, "upper_mark_eV": -1.7}}, "states_at_the_fermi_level_per_eV_per_atom": 0.57, "mean_states_per_eV_per_atom_in_ranges_from_the_fermi_level": {"−1.5 to 0 eV": 1.7, "−0.3 to 0 eV": 0.55, "0 to 0.3 eV": 0.7, "0 to 1.5 eV": 0.51}, "shares_at_the_fermi_level_percent": {"Ni 3d": 76, "Co 3d": 9, "Al 3p": 5, "the rest": 11}, "states_at_the_fermi_level_per_eV_per_atom_of_its_element": {"Co 3d": 1.04, "Ni 3d": 0.57, "Al 3p": 0.14}}, "structure": {"cell": {"a": 3.516, "c": 17.628}, "sites": [["Co", "1a", 0, 0, 0], ["Ni", "1c", 0.5, 0.5, 0], ["Ni", "2e", 0, 0.5, 0.5], ["Ni", "2h", 0.5, 0.5, 0.1987], ["Ni", "2h", 0.5, 0.5, 0.3995], ["Ni", "4i", 0, 0.5, 0.0978], ["Ni", "4i", 0, 0.5, 0.2993], ["Al", "2g", 0, 0, 0.1998], ["Al", "2g", 0, 0, 0.3999]], "relaxed_in": "r²SCAN", "starting_structure": "a calculated one from the Alexandria database"}, "ground_state": {"method": "r²SCAN", "program": "our DFT code", "energy_above_hull_meV_per_atom": 5, "magnetic_order": "ferromagnetic"}, "notes_on_the_results": {"notes": ["Within 1.5 eV of the Fermi level the density of states, per eV and atom and averaged over about 0.1 eV, is highest (2.91) at −1.35 eV. It stays above half of that from −2.18 to −0.63 eV, which reaches beyond those 1.5 eV. Within 1.5 eV of the Fermi level it is lowest (0.34) at +1.05 eV."]}, "run_times": {"this_property": ["Our DFT code, r²SCAN single point with density of states (20 atoms, 300 k-points, 1,444-point k-mesh for the density of states, spin-polarised): 2.6 min on 16 vCPUs (Intel Xeon)."]}}